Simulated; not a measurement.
{"material": "amorphous Zr₇₉Si₂₁", "nominal_atomic_percent": {"Si": 21.0, "Zr": 79.0}, "how_its_cells_were_made": "The learned potential PET-MAD-S 1.6 cooled 6 melts of about 100 atoms (starting temperature 2400 to 2600 K) at 26 to 28 K/ps, with its pressure corrected to DFT's, to 45% of their starting temperature, and then to 300 K in a few ps. VASP, in r²SCAN at one k-point, without spin, then relaxed each glass's atoms and volume at 0 K. So fast a quench leaves more disorder than a real glass has, and the composition may really crystallise or unmix.", "cell": "Number 5 of 6. One cell's values scatter about the glass's.", "atoms_in_the_cell": {"Si": 21, "Zr": 79}, "structure": {"method": "A learned potential's quench, relaxed in r²SCAN by VASP.", "cubic_cell_side_angstrom": 12.846, "positions_angstrom": {"Si": [[3.63, 5.99, 6.5], [5.35, 8.8, 11.18], [8.85, 9.61, 9.31], [10.34, 3.52, 11.08], [12.59, 7.45, 7.8], [0.8, 10.74, 3.59], [3.31, 1.06, 1.4], [11.39, 2.94, 6.8], [2.56, 5.78, 11.23], [2.31, 0.53, 6.84], [6.11, 10.68, 5.87], [7.73, 6.59, 6.85], [7.06, 0.54, 9.62], [12.3, 6.48, 3.79], [2.09, 1.48, 10.65], [3.8, 8.77, 1.98], [0.03, 8.34, 0.16], [10.39, 5.38, 1.82], [7.25, 12.54, 0.7], [9.24, 9.23, 3.79], [6.81, 6.44, 3.37]], "Zr": [[0.98, 12.23, 9.05], [0.45, 10.65, 11.54], [3.46, 3.16, 6.52], [1.95, 8.09, 6.06], [11.47, 10.1, 8.32], [9.87, 1.46, 5.02], [0.87, 0.64, 0.07], [6.99, 1.84, 4.42], [3.09, 5.93, 1.27], [8.41, 4.98, 9.64], [1.67, 5.53, 8.38], [10.72, 6.12, 11.97], [6.03, 4.78, 5.31], [8.02, 12.66, 6.88], [5.23, 12.54, 2.69], [0.82, 11.15, 6.16], [5.63, 5.27, 8.24], [8.13, 7.66, 11.38], [8.22, 4.51, 12.79], [8.52, 7.33, 1.5], [3.54, 10.77, 7.27], [9.32, 2.15, 8.71], [11.47, 4.73, 8.94], [8.61, 1.41, 11.81], [1.29, 3.0, 2.15], [9.94, 7.3, 8.31], [10.53, 9.4, 11.65], [2.79, 8.38, 12.29], [6.31, 2.19, 1.1], [0.16, 7.22, 10.56], [9.42, 6.56, 4.55], [12.36, 5.36, 6.18], [3.38, 3.19, 12.59], [3.78, 7.7, 9.11], [5.5, 10.35, 0.6], [2.39, 0.19, 3.89], [3.64, 10.23, 4.29], [3.52, 10.95, 10.77], [4.94, 0.35, 5.76], [6.79, 7.92, 8.99], [5.57, 4.7, 1.66], [7.45, 10.9, 11.31], [1.3, 8.2, 2.73], [0.91, 2.52, 8.33], [0.21, 5.7, 1.11], [4.15, 6.95, 3.92], [2.54, 11.14, 1.25], [1.48, 9.34, 8.96], [0.73, 2.24, 5.27], [12.28, 0.66, 2.99], [4.1, 2.81, 3.45], [11.86, 1.33, 10.42], [9.0, 4.2, 6.45], [10.82, 11.36, 4.47], [7.81, 11.79, 3.92], [5.8, 7.42, 0.85], [4.23, 0.71, 8.83], [11.28, 2.9, 0.71], [3.54, 3.64, 9.69], [6.13, 10.85, 8.67], [9.22, 1.01, 2.15], [5.33, 5.88, 11.31], [8.8, 10.42, 1.3], [5.38, 8.11, 6.34], [6.41, 2.52, 7.52], [10.76, 12.38, 12.51], [12.12, 10.76, 1.4], [4.93, 0.37, 11.95], [1.88, 5.17, 4.25], [6.49, 9.1, 3.48], [11.62, 8.71, 5.39], [11.44, 3.79, 3.78], [8.6, 9.51, 6.48], [9.63, 12.18, 9.61], [0.52, 3.93, 11.3], [11.03, 8.12, 2.07], [6.23, 3.01, 10.8], [11.46, 0.22, 7.23], [8.33, 4.07, 3.08]]}}, "density": {"method": "The volume that VASP's r²SCAN gave after the learned potential's quench.", "known_error": "Against 31 measured amorphous metals it was 3% high on average, and its root-mean-square error in a change was 9%.", "g_per_cm3": 6.11}, "resistivity": {"method": "Calculated by the Kubo–Greenwood formula, in r²SCAN without spin, by our plane-wave PAW DFT code, at 500 eV on a shifted 3×3×3 mesh. The formula's delta function is broadened to a half-width of 0.1 eV at 1/e of its height. The conductivity is averaged over the axes. The structure is VASP's relaxed one, with no thermal motion, so the temperature enters only by the Fermi function. Spin–orbit coupling, localisation beyond the cell, and a real sample's impurities, voids and surfaces are left out.", "known_error": "It narrowly missed our bar on 93 measured amorphous metals with under 40% of Mn, Fe and Co. It was about 10% low on average, and the root-mean-square error of the logarithm was 26% (32% among films), against 53% for one constant. By a split made afterwards, the 71 that are based on transition metals give 21% against 28%, with 83% of clearly different pairs in the right order, where our bar is 85%. All ten that measure over 300 µΩ cm came out at 0.4 to 0.7 of that. Only one of the 93 held nitrogen, and none was a boride or phosphide of an early transition metal.", "cautions": ["Some of these results are doubtful; see the notes after them."], "at_300_k_microohm_cm": 191.0, "at_other_broadenings_microohm_cm": {"0.05 eV": 198.0, "0.2 eV": 180.0, "0.4 eV": 171.0}, "notes_on_the_results": {"cautions": ["In this cell, the program found no broadening at which the conductivity is level at 300 K.", "Among the checked alloys that were calculated at 100 to 200 µΩ cm, one constant did as well as this method (22%), so a small difference from another such alloy may not be real."]}}, "density_of_states": {"method": "Our sums over the same levels, in r²SCAN without spin, by our plane-wave PAW DFT code, each broadened by exp(−x²/s²) with s = 0.15 eV, and counting both spins.", "known_error": "It wasn't checked against measurements. A measured Sommerfeld coefficient is larger than the bare one, by the electrons' coupling to vibrations and spins.", "at_the_fermi_level_per_ev_and_atom": 0.91}, "run_times": ["r²SCAN ground state and Kubo–Greenwood sums in our DFT code (100 atoms): 307 s on 16 vCPUs (AMD EPYC)."]}